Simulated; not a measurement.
{"defect": "As in place of In (an antisite)", "place": "3.5 Å into the InAs from interface 1, the upper cation-terminated (001) face of InAs under Al₂O₃", "stack": "Al₂O₃ on In-terminated InAs(001)", "series": ["As on the In site of InAs in a stack of Al₂O₃ on In-terminated InAs(001), by its depth at interface 1, the upper cation-terminated (001) face of InAs under Al₂O₃"], "model": "The clean cell has 256 atoms and is 12.2 × 12.2 Å in the plane. It repeats 16 Å of InAs and 13 Å of amorphous Al₂O₃, with no vacuum. The cell is a periodic stack of 16 Å of InAs(001), at its own r²SCAN lattice in the plane, and 13 Å of amorphous Al₂O₃, of about 3.2 g/cm³. The channel's two faces have 34 In–O and 2 In–H bonds. The film has just enough oxygen to close every shell. The learned potentials NEP89 and PET-MAD melted the film and cooled it over about 140 ps, with restraints that kept the faces' chosen bonds, the layers and a small dipole, and kept it from crystallising. It was chosen from several such quenches for a clean gap and a weak field in the channel, in r²SCAN. r²SCAN made and undid 24 defects in it, to let it settle, and relaxed its atoms and its period. A real interface has many local structures, and this is only one model.", "method": "Plane-wave PAW DFT in our DFT code, with waves that fade out about a cutoff of 510 eV and end at 561, the one k-point (¼, ¼, ¼) and 0.01 eV of Gaussian smearing. The meta-GGA r²SCAN and the screened hybrid HSE06 each relaxed all the atoms, at a fixed lattice. The learned potential PET-MAD, which knows no charge, relaxed 46 starts near this site and proposed 16 forms. Rough neutral single points, and then the relaxed states' orbitals, suggested which charges could be stable with the Fermi level between about -0.2 and 1.2 eV on HSE06's scale below. No charge past ±4 was tried, nor past ±2 in a cell that differs from the clean one only by an O atom or an added H. r²SCAN relaxed the likeliest forms, and some that were built by rule, with the charge +2, +1, 0, −1 or −2. In each charge that it held, it also relaxed any new form among the lowest two that another learned potential found from those forms and 32 or more distortions. That search had two rounds, whose starts and forms are counted together, repeats included. The second had more and other distortions, and handed up to twice as many forms to r²SCAN. HSE06 relaxed the lowest of them and further starts, with the charge +2, +1, 0, −1 or −2. Each charge's lowest state was then solved again, in every functional, with a free spin and a search for lower electronic states. A charge counts only if it stays at the defect. Its periodic images are removed by this study's own solution of Komsa and Pasquarello's model, with a Gaussian charge and a fitted dipole between layers of calculated permittivity, lined up at the far atoms. As a check, HSE06 relaxed each state again in a cell of twice the area, without that search. A layer's band edges are calculated apart, in the same functional on a k-mesh, and lined up by the potential at its inner atoms. They are the bulk material's, and lack a thin layer's confinement, though a monolayer's are those of the lone sheet. A crystal's have r²SCAN's shift from spin–orbit coupling, which nothing else has, and a glass's lie in the tails of its bands. No energy has vibrations or temperature.", "known_errors": "Against 10 measured levels of dangling bonds at Si and SiC under SiO₂, HSE06 was 0.58 eV off on average (28% of the gap). That failed our check, as it did no better between like cases than predicting no change. On Si its +1/0 levels were on average 0.31 eV too low (28%), and its 0/−1 levels 0.13 eV too high (12%). On SiC those of a C adatom over a second-layer C, which may not be the measured centre, were 2.01 eV too high (62%). Against 46 measured levels of main-group defects in bulk crystals, placed in the middle of such stacks' channels, HSE06 gave a value for 43, and was 0.13 eV off on average (7% of the gap). That missed our marks, but beat predicting no change between like cases. Against 24 measured levels of transition metals placed likewise, HSE06 was 0.18 eV off on average (13% of the gap). That passed our check. Against 9 measured levels in insulators, which are less surely assigned, HSE06 gave a value for 7, and was 0.54 eV off on average (8% of the insulator's calculated gap), mostly too low. That missed our marks, but beat predicting no change between like cases. Against 36 measured valence offsets at insulators, HSE06 was 0.73 eV off on average (36% of their size), mostly too low. That missed our marks, but beat predicting no change between like cases. HSE06's isotropic hyperfine couplings were a median of 22% from 9 measured ones. That missed our marks, but beat predicting no change between like cases. This stack's HSE06 barrier for holes from InAs into amorphous Al₂O₃, as a mean over its interfaces, is 0.59 eV (22%) under the median of 2 laboratories' measurements. This stack's HSE06 barrier for electrons from the valence edge of InAs into amorphous Al₂O₃, as a mean over its interfaces, is 0.10 eV (3%) under the median of 2 laboratories' measurements. A 4×4 k-mesh moved r²SCAN's formation energies of seven defects by up to 0.03 eV (about 1%) in a stack on Si that is 12 Å wide, and a Si vacancy's by 0.18 eV (about 5%) in one of 11 Å. The search for forms had one round unless the method says two, and it can miss a lower one, above all in a glass. After one round, a harder search put some charge over 0.1 eV lower in r²SCAN in 18 of 70 random defects, by 0.55 eV on average (19% of those formation energies) and up to 1.3. After two, a third round did so in 8 of 50 others, by 0.47 eV on average (23% of those formation energies) and up to 1.0. A state with fewer than two unpaired electrons had our DFT code's light search for lower electronic states, and its standard one lowered none of 180 such states. In 139 defects, VASP's r²SCAN levels on the same structures differed by 0.02 eV on average (0.8% of the first layer's HSE06 gap).", "notes": ["At a level outside the gap of InAs, one of the two charges would in time give its carrier to those bands. It stays at the defect here, since this thin cell's gap is wider or its own atoms hold it."], "conventions": "Edges, levels and orbitals count from each functional's own valence edge of InAs, where that layer comes nearest to the defect. A formation energy has the Fermi level there, and exchanges atoms with grey As and tetragonal In. A solid element has its r²SCAN structure, with rVV10 for As, a dense k-mesh, and no spin unless it's Cr, Mn, Fe, Co or Ni. A hybrid's energy for a metal is a doubtful zero, as the program often warned there of an unstable state, and its search lowered Co and Ni by 0.1 to 0.3 eV an atom. Atoms keep their numbers in the clean stack. The near atoms' places count from the defect's centre, with z across the layers. Each is at its periodic image nearest that, so a bond may cross the cell's edge. An IAO charge is an atom's charge in our DFT code's intrinsic atomic orbitals. A distortion includes any shift of whole layers against each other, which so small a cell can exaggerate.", "the_site_in_the_clean_stack_in_HSE06": {"atoms": [{"atom": "In69", "bonds_angstrom": ["As 2.657", "As 2.660", "As 2.668", "As 2.683"], "bond_angles_degrees": [104.4, 108.5, 109.5, 110.6, 111.5, 112.3], "iao_charge": 0.27}]}, "band_edges_eV": {"HSE06": {"InAs": {"valence": 0.0, "conduction": 0.25}, "amorphous Al₂O₃": {"valence": -2.35, "conduction": 3.09}}, "HISS": {"InAs": {"valence": 0.0, "conduction": 0.55}, "amorphous Al₂O₃": {"valence": -2.87, "conduction": 3.64}}, "TASK": {"InAs": {"valence": 0.0, "conduction": 0.57}, "amorphous Al₂O₃": {"valence": -1.88, "conduction": 4.24}}, "r²SCAN": {"InAs": {"valence": 0.0, "conduction": -0.02}, "amorphous Al₂O₃": {"valence": -1.75, "conduction": 2.62}}}, "lowest held charges as the Fermi level rises through the gap of InAs": {"HSE06": ["+2", "+1"], "HISS": ["+2", "+1"], "TASK": ["+2", "+1", "0"], "r²SCAN": ["+1"]}, "charge_transition_levels": [{"charges": "+2/+1", "eV": {"HSE06": 0.19, "HISS": 0.3, "TASK": 0.11, "r²SCAN": -0.04}, "against InAs": {"in the gap": ["HSE06", "HISS", "TASK"], "under the valence edge": ["r²SCAN"]}, "in_HSE06": {"both_charges_can_be_the_lowest": true, "mass_weighted_distortion_angstrom_root_u": 3.3, "from the edges of InAs, eV": {"over_valence": 0.19, "under_conduction": 0.06}, "from the edges of amorphous Al₂O₃, eV": {"over_valence": 2.54, "under_conduction": 2.9}, "at the fixed atoms of charge +2": {"vertical_level_eV": 0.4, "relaxation_energy_eV": 0.21}, "at the fixed atoms of charge +1": {"vertical_level_eV": -0.04, "relaxation_energy_eV": 0.23}, "eV in a cell of twice the area": 0.14}}, {"charges": "+1/0", "eV": {"HSE06": 0.54, "HISS": 0.65, "TASK": 0.47, "r²SCAN": 0.31}, "against InAs": {"over the conduction edge": ["HSE06", "HISS", "r²SCAN"], "in the gap": ["TASK"]}, "in_HSE06": {"both_charges_can_be_the_lowest": true, "mass_weighted_distortion_angstrom_root_u": 6.7, "note": "The two charges differ in their bonds, so the distortion and any relaxation energy include that rebonding, which may have a barrier.", "from the edges of InAs, eV": {"over_valence": 0.54, "under_conduction": -0.29}, "from the edges of amorphous Al₂O₃, eV": {"over_valence": 2.89, "under_conduction": 2.55}, "at the fixed atoms of charge +1": {"vertical_level_eV": 0.63, "relaxation_energy_eV": 0.09}, "at the fixed atoms of charge 0": {"vertical_level_eV": 0.24, "relaxation_energy_eV": 0.3}, "eV in a cell of twice the area": 0.54}}], "U = E(q+1) + E(q−1) − 2E(q), in eV, by q": {"+1": {"HSE06": 0.35, "HISS": 0.35, "TASK": 0.36, "r²SCAN": 0.35}, "0": {"r²SCAN": 0.84}}, "charge_states": [{"charge": "+2", "formation_energy_eV": {"HSE06": 1.37, "HISS": 1.47, "r²SCAN": 1.82}, "in_HSE06": {"net_spin_moment_mu_B": 0, "atoms": [{"atom": "As257", "bonds_angstrom": {"As58": 2.499, "As77": 2.515, "As61": 2.519, "As74": 2.545}, "bond_angles_degrees": [104.3, 108.6, 109.1, 110.9, 111.8, 112.0], "iao_charge": 0.32}, {"atom": "O129", "bonds_angstrom": {"Al179": 1.816, "Al175": 1.831, "Al116": 1.972}, "bond_angles_degrees": [92.7, 92.9, 127.3], "iao_charge": -0.9, "iao_charge_in_the_clean_stack": -0.89}, {"atom": "Al232", "bonds_angstrom": {"O125": 1.805, "O150": 1.819, "O218": 1.958, "O141": 1.975, "O198": 1.988}, "iao_charge": 1.34, "iao_charge_in_the_clean_stack": 1.3}], "new_bonds_angstrom": {"As58–As257": 2.5, "As61–As257": 2.52, "As74–As257": 2.54, "As77–As257": 2.51, "Al116–O129": 1.97}, "broken_bonds_angstrom": {"O129–Al232": 2.95}, "largest_move_of_a_host_atom_angstrom": {"within 5 Å": 0.18, "beyond": 0.62}, "localised_orbitals": [{"eV": 0.35, "spin": "both", "filling": 0.0, "share_on_the_near_atoms": 0.7, "largest_shares": {"As61": 0.13, "As74": 0.13, "As58": 0.11, "As257": 0.1}}], "included_correction_for_periodic_images_eV": 0.13, "near_atoms_angstrom": {"As257": [-0.02, 0.04, 0.02], "As61": [1.44, -1.35, -1.49], "As58": [-1.4, 1.41, -1.55], "As77": [1.33, 1.57, 1.49], "As74": [-1.5, -1.42, 1.5], "In86": [2.7, -0.36, 2.71], "O97": [1.13, -1.57, 3.38], "In82": [-2.85, 0.41, 3.01], "In66": [-3.09, -2.98, -0.09], "In68": [-3.06, 3.02, -0.15], "In53": [-0.05, -2.99, -3.09], "In70": [3.08, -3.01, -0.11], "In50": [-3.03, -0.08, -3.15], "In55": [0.13, 3.06, -3.13], "In54": [3.05, 0.12, -3.14], "In87": [-0.43, 3.17, 3.04], "In72": [3.13, 3.11, -0.04], "Al179": [4.08, -0.59, 8.6], "Al116": [-5.42, -0.16, 8.54], "O150": [4.15, 2.68, 9.22], "O129": [5.33, -0.18, 9.86], "O198": [2.52, 1.55, 10.88], "Al232": [4.33, 2.35, 11.0], "Al175": [-6.0, -1.34, 10.96], "O141": [-5.95, 2.75, 10.88], "O125": [4.42, 4.01, 11.7], "O218": [4.12, 1.26, 12.61]}}, "change of HSE06's formation energy in a cell of twice the area, eV": 0.09, "higher_forms_without_the_electronic_search": {"HSE06": [{"eV_higher": 0.31, "net_spin_moment_mu_B": 0, "new_bonds_angstrom": {"As58–As257": 2.52, "As61–As257": 2.51, "As74–O97": 1.82, "As77–As257": 2.54, "In81–O215": 2.3, "In86–O89": 2.39, "In87–O228": 2.24, "O104–Al226": 2.2, "Al116–O129": 1.94, "Al134–O172": 1.96, "Al136–O189": 1.94, "O137–Al200": 2.2, "O148–Al191": 2.06, "Al151–O227": 2.05, "O167–Al204": 2.05, "O180–Al240": 2.05}, "broken_bonds_angstrom": {"In66–As74": 4.81, "In84–O167": 3.51, "In85–O97": 3.07, "O98–Al214": 2.76, "O129–Al232": 2.97, "Al136–O256": 2.31, "Al179–O189": 2.79, "Al192–O212": 2.7}}], "r²SCAN": [{"eV_higher": 0.16, "net_spin_moment_mu_B": 0, "new_bonds_angstrom": {"As58–As257": 2.54, "As61–As257": 2.52, "As74–O97": 1.83, "As77–As257": 2.54, "In81–O215": 2.3, "In86–O89": 2.39, "In87–O228": 2.24, "O104–Al226": 2.1, "Al116–O129": 1.95, "Al134–O172": 1.96, "Al136–O189": 1.97, "O137–Al200": 2.15, "O148–Al191": 2.07, "Al151–O227": 2.05, "O167–Al204": 2.04, "O180–Al240": 2.06}, "broken_bonds_angstrom": {"In66–As74": 4.79, "In84–O167": 3.52, "In85–O97": 3.09, "In88–O227": 2.72, "O98–Al214": 2.74, "O129–Al232": 2.94, "Al179–O189": 2.79, "Al192–O212": 2.72}}, {"eV_higher": 0.78, "net_spin_moment_mu_B": 0, "new_bonds_angstrom": {"As58–As257": 2.66, "As61–As257": 2.56, "As74–O97": 1.79, "As74–As257": 2.77, "As77–As257": 2.57, "In86–O89": 2.21, "Al116–O129": 1.97, "Al151–O227": 2.17}, "broken_bonds_angstrom": {"In66–As74": 4.28, "In85–O97": 2.74, "In86–O97": 3.05, "O129–Al232": 2.95}}]}}, {"charge": "+1", "formation_energy_eV": {"HSE06": 1.56, "HISS": 1.77, "r²SCAN": 1.78}, "in_HSE06": {"net_spin_moment_mu_B": 1, "atoms": [{"atom": "As257", "bonds_angstrom": {"As58": 2.557, "As77": 2.56, "As61": 2.611, "As74": 2.673}, "bond_angles_degrees": [105.2, 107.5, 107.9, 110.9, 111.8, 113.5], "iao_charge": 0.25}, {"atom": "O129", "bonds_angstrom": {"Al179": 1.822, "Al175": 1.824, "Al116": 1.984}, "bond_angles_degrees": [92.1, 92.5, 127.4], "iao_charge": -0.9, "iao_charge_in_the_clean_stack": -0.89}, {"atom": "Al232", "bonds_angstrom": {"O125": 1.805, "O150": 1.814, "O218": 1.959, "O141": 1.976, "O198": 1.99}, "iao_charge": 1.34, "iao_charge_in_the_clean_stack": 1.3}], "new_bonds_angstrom": {"As58–As257": 2.56, "As61–As257": 2.61, "As74–As257": 2.67, "As77–As257": 2.56, "Al116–O129": 1.98}, "broken_bonds_angstrom": {"O129–Al232": 2.94}, "largest_move_of_a_host_atom_angstrom": {"within 5 Å": 0.16, "beyond": 0.59}, "hirshfeld_spins": {"As74": 0.21, "As61": 0.17, "As58": 0.13, "As77": 0.1}, "hyperfine_couplings_MHz": [{"atom": "As257", "isotope": "As-75", "isotropic": 2433.3, "principal_values": [2415.2, 2432.8, 2452.0]}, {"atom": "As61", "isotope": "As-75", "isotropic": 248.8, "principal_values": [190.7, 192.2, 363.4]}, {"atom": "As74", "isotope": "As-75", "isotropic": 210.9, "principal_values": [137.3, 139.7, 355.8]}, {"atom": "As58", "isotope": "As-75", "isotropic": 160.5, "principal_values": [115.1, 116.7, 249.6]}], "localised_orbitals": [{"eV": 0.0, "spin": "up", "filling": 1.0, "share_on_the_near_atoms": 0.71, "largest_shares": {"As74": 0.16, "As61": 0.14, "As58": 0.11, "As257": 0.1}}, {"eV": 0.58, "spin": "down", "filling": 0.0, "share_on_the_near_atoms": 0.71, "largest_shares": {"As74": 0.14, "As61": 0.13, "As58": 0.11, "As257": 0.1}}], "included_correction_for_periodic_images_eV": 0.02, "near_atoms_angstrom": {"As257": [-0.02, 0.01, 0.01], "As77": [1.35, 1.58, 1.51], "As58": [-1.42, 1.46, -1.57], "As61": [1.54, -1.39, -1.54], "As74": [-1.56, -1.48, 1.6], "In86": [2.7, -0.37, 2.7], "O97": [1.14, -1.59, 3.38], "In82": [-2.87, 0.38, 3.01], "In66": [-3.07, -2.97, -0.05], "In53": [0.01, -2.99, -3.08], "In68": [-3.05, 3.03, -0.17], "In70": [3.1, -3.03, -0.13], "In50": [-3.0, -0.04, -3.14], "In87": [-0.39, 3.12, 3.03], "In72": [3.11, 3.09, -0.03], "In55": [0.11, 3.06, -3.13], "In54": [3.08, 0.07, -3.16], "Al179": [4.09, -0.58, 8.61], "Al116": [-5.42, -0.15, 8.56], "O150": [4.14, 2.69, 9.23], "O129": [5.33, -0.18, 9.88], "O198": [2.52, 1.55, 10.88], "Al232": [4.33, 2.35, 11.0], "Al175": [-6.0, -1.34, 10.97], "O141": [-5.95, 2.76, 10.88], "O125": [4.42, 4.01, 11.7], "O218": [4.12, 1.27, 12.62]}}, "change of HSE06's formation energy in a cell of twice the area, eV": 0.04, "higher_forms_without_the_electronic_search": {"r²SCAN": [{"eV_higher": 0.11, "net_spin_moment_mu_B": 1, "new_bonds_angstrom": {"As58–As257": 2.57, "As61–As257": 2.62, "As74–As257": 2.65, "As77–As257": 2.59}}, {"eV_higher": 1.1, "net_spin_moment_mu_B": 1, "new_bonds_angstrom": {"As58–As257": 2.5, "As61–As257": 2.51, "As74–As257": 2.54, "Al116–O129": 1.99}, "broken_bonds_angstrom": {"O129–Al232": 2.91}}]}}, {"charge": "0", "formation_energy_eV": {"HSE06": 2.1, "HISS": 2.42, "r²SCAN": 2.09}, "in_HSE06": {"net_spin_moment_mu_B": 0, "atoms": [{"atom": "As257", "bonds_angstrom": {"As77": 2.608, "As58": 2.619, "As61": 2.673, "As74": 2.702}, "bond_angles_degrees": [106.2, 106.6, 107.8, 110.2, 112.3, 113.6], "iao_charge": 0.22}], "new_bonds_angstrom": {"As58–As257": 2.62, "As61–As257": 2.67, "As74–As257": 2.7, "As77–As257": 2.61}, "largest_move_of_a_host_atom_angstrom": {"within 5 Å": 0.09, "beyond": 0.04}, "localised_orbitals": [{"eV": 0.29, "spin": "both", "filling": 1.0, "share_on_the_near_atoms": 0.72, "largest_shares": {"As74": 0.15, "As61": 0.14, "As58": 0.12, "As257": 0.1}}], "included_correction_for_periodic_images_eV": 0.0, "near_atoms_angstrom": {"As257": [0.0, 0.0, 0.0], "As77": [1.4, 1.57, 1.54], "As58": [-1.43, 1.51, -1.59], "As61": [1.62, -1.44, -1.57], "As74": [-1.53, -1.5, 1.65], "In86": [2.75, -0.37, 2.74], "O97": [1.19, -1.61, 3.4], "In82": [-2.83, 0.38, 2.93], "In66": [-3.01, -2.93, -0.04], "In53": [0.09, -2.99, -3.08], "In68": [-3.04, 3.06, -0.21], "In50": [-2.98, 0.0, -3.14], "In87": [-0.31, 3.11, 3.0], "In72": [3.1, 3.06, -0.03], "In70": [3.14, -3.04, -0.15], "In55": [0.08, 3.06, -3.14], "In54": [3.1, 0.01, -3.18]}}, "change of HSE06's formation energy in a cell of twice the area, eV": 0.05, "higher_forms_without_the_electronic_search": {"HSE06": [{"eV_higher": 0.21, "net_spin_moment_mu_B": 0, "new_bonds_angstrom": {"As58–As257": 2.5, "As61–As257": 2.53, "As77–As257": 2.53}}], "r²SCAN": [{"eV_higher": 0.2, "net_spin_moment_mu_B": 0, "new_bonds_angstrom": {"As58–As257": 2.51, "As61–As257": 2.54, "As77–As257": 2.55}}, {"eV_higher": 0.44, "net_spin_moment_mu_B": 0, "new_bonds_angstrom": {"As58–As257": 2.49, "As61–As257": 2.5, "As77–As257": 2.52}}, {"eV_higher": 0.51, "net_spin_moment_mu_B": 0, "new_bonds_angstrom": {"As58–As257": 2.51, "As74–As257": 2.53, "As77–As257": 2.5, "In82–As257": 3.0}}, {"eV_higher": 0.56, "net_spin_moment_mu_B": 0, "new_bonds_angstrom": {"As58–As257": 2.5, "As61–As257": 2.51, "As74–As257": 2.52}}, {"eV_higher": 0.68, "net_spin_moment_mu_B": 0, "new_bonds_angstrom": {"As61–As257": 2.51, "As74–As257": 2.53, "As77–As257": 2.54, "In86–As257": 2.99}}]}}], "to_add_to_HSE06's_formation_energies_eV": {"with In from InAs that is in equilibrium with the element As": -0.72, "with As from InAs that is in equilibrium with the element In": 0.72}, "HSE06's levels beyond that range, without the electronic search, eV": {"0/−1": 1.44, "0/−2": 1.26}, "agreement_of_the_functionals": {"formation_energies_of_one_sign": "3 of 3"}, "levels_in_a_second_code_eV": {"about": "Single points in VASP 6.6.1, at 600 eV in r²SCAN and 450 eV in HSE06, on the same structures, in the lowest of the spins tried and with no test of where the charge lies, with the same correction, and lined up with our DFT code's band edges by the middle of the clean cell's gap.", "r²SCAN": {"+2/+1": -0.05, "+1/0": 0.3, "0/−1": 1.15, "0/−2": 1.02, "−1/−2": 0.88}}, "run_times": ["r²SCAN relaxation in our DFT code (256 atoms): 126 s on 16 vCPUs (AMD EPYC).", "search of the defect's forms with the learned potential PET-MAD, 2 runs (256 atoms): 165 to 185 s each on 16 vCPUs (AMD EPYC).", "r²SCAN single point with a search for lower states in our DFT code (256 atoms): 169 s on 32 vCPUs (Intel Xeon).", "r²SCAN rough single points on the proposed forms in our DFT code, 2 runs (256 atoms): 219 to 227 s each on 16 vCPUs (AMD EPYC 9755).", "r²SCAN relaxation in our DFT code, 39 runs (256 atoms): 13 to 32 s each on one H100.", "relaxations with a learned potential, and not DFT, 10 runs (256 atoms): 6 to 16 s each on one shared H100.", "r²SCAN single point with a search for lower states in our DFT code, 5 runs (256 atoms): 14 to 18 s each on one H100.", "HSE06 relaxation in our DFT code, 14 runs (256 to 512 atoms): 20 to 138 s each on one H100.", "HSE06 single point with a search for lower states in our DFT code (256 atoms): 52 s on one H200.", "HSE06 single point with a search for lower states in our DFT code, 7 runs (256 atoms): 49 to 56 s each on one H100.", "HISS single point with a search for lower states in our DFT code, 3 runs (256 atoms): 65 to 66 s each on one H100.", "HISS single point with a search for lower states in our DFT code (256 atoms): 79 s on one H200.", "TASK single point with a search for lower states in our DFT code, 3 runs (256 atoms): 15 to 17 s each on one H100.", "TASK single point with a search for lower states in our DFT code (256 atoms): 122 s on 32 vCPUs (AMD EPYC).", "HSE06 relaxation in our DFT code (512 atoms): 60 s on one H200."]}